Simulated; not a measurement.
{"formula": "FePd6Cu3", "space_group": "P2_1/m", "property": "relaxed structure and formation energy", "method": {"name": "r²SCAN", "program": "dft", "known_error": "On magnetic metals in our tests, it missed measured formation enthalpies by 0.08 eV per atom and volumes by 2% on average. Its competing phases and elements may have used any of our builds. Put on one zero, their energies agreed within 0.13 meV per atom in nine of ten, but about one magnetic run in fifty ended in another state."}, "notes": ["A learned potential took the relaxation's first steps, and DFT finished it. No distortion of lower symmetry was looked for, except any that an order of spins or orbitals brings, so the crystal may be unstable against one.", "The hull is built from a list of measured and predicted phases of these elements, in the same method. Most of those were relaxed by a learned potential and then loosely by DFT, which in a few left the potential's cell as it was.", "In our tests the cohesive energies of 22 transition metals missed by 0.4 eV per atom on average, and a compound carries its elements' errors in proportion.", "The states at the Fermi level are averaged over about 0.1 eV.", "A label such as Pd1 counts that element's sites, in the structure's order.", "The formation energy is relative to ferromagnetic bcc Fe, fcc Pd (ferromagnetic in r²SCAN, unlike the real metal; the moments lower that metal by about 10 meV per Pd atom) and fcc Cu.", "Our list of phases has no other structure of this formula, so none was compared.", "r²SCAN puts the magnetic metals Cr, Fe and Co too low in energy beside many of their compounds, so one that has been made can seem unstable, most of all where that element is among its competing phases. In our tests, the formation energies of CoSb, Co₂P, Zr₂Co, HfCo₂, FeGe, FeSi and Cr₃Si lay about 0.1 to 0.2 eV per atom above measured ones, but those of Pt's alloys with Cr or Fe (CrPt₃, FePt, FePt₃ and Fe₃Pt) lay about as far below.", "r²SCAN can give a metal moments that are too large, or that the real one lacks, and can choose the wrong order."], "values": {"formation_energy_eV_per_atom": -0.112, "energy_above_hull_meV_per_atom": 37, "cohesive_energy_eV_per_atom": 4.21, "band_gap_eV": 0.0, "states_at_fermi_level_per_eV_per_atom": 0.41, "unenhanced_sommerfeld_coefficient_mJ_per_K2_per_mol_of_atoms": 0.96, "density_g_per_cm3": 10.65, "volume_Å3_per_atom": 13.79, "magnetic_order": "antiferromagnetic", "kind_of_order_is_decided_in_this_method": true, "net_moment_μB_per_formula_unit": 0.0, "dimensions_of_bonding": 3, "is_polar": false, "nearest_neighbours_Å": {"Fe–Pd": 2.51, "Pd–Cu": 2.55, "Pd–Pd": 2.69}, "neighbours": {"Fe": "8 Pd at 2.51 to 2.62 Å, 2 Cu at 2.92 and 2.94 Å and 2 Fe at 2.96 Å", "Pd1": "4 Cu (1 at 2.56, 2 at 2.68 and 1 at 2.83 Å), 3 Fe (1 at 2.59 and 2 at 2.62 Å) and 5 Pd at 2.76 to 2.86 Å", "Pd2": "1 Fe at 2.53 Å, 5 Cu at 2.58 to 2.67 Å and 6 Pd at 2.70 to 2.95 Å [anticuboctahedron]", "Pd3": "7 Cu at 2.58 to 2.69 Å and 5 Pd (1 at 2.70, 1 at 2.78 and 3 at 2.79 Å) [anticuboctahedron]", "Pd4": "4 Cu (1 at 2.55, 2 at 2.68 and 1 at 2.71 Å), 3 Fe (1 at 2.58 and 2 at 2.61 Å) and 5 Pd at 2.77 to 2.89 Å", "Pd5": "8 Pd at 2.69 to 2.77 Å and 4 Cu (1 at 2.76, 1 at 2.78 and 2 at 2.79 Å) [anticuboctahedron]", "Pd6": "1 Fe at 2.51 Å, 4 Cu (1 at 2.58, 2 at 2.64 and 1 at 2.71 Å) and 7 Pd at 2.69 to 2.95 Å [anticuboctahedron]", "Cu1": "11 Pd at 2.64 to 2.83 Å and 1 Cu at 2.73 Å [anticuboctahedron]", "Cu2": "9 Pd at 2.56 to 2.76 Å, 2 Cu at 2.82 Å and 1 Fe at 2.92 Å [anticuboctahedron]", "Cu3": "8 Pd at 2.55 to 2.68 Å, 3 Cu (1 at 2.73 and 2 at 2.82 Å) and 1 Fe at 2.94 Å [anticuboctahedron]"}, "lowest_mixture_of_other_formulas": [{"formula": "FePd6Cu2", "space_group": "Fmmm", "share_of_atoms": 0.6, "formation_energy_eV_per_atom": -0.145, "structure_is_by_analogy": true}, {"formula": "FePd6Cu5", "space_group": "Cmmm", "share_of_atoms": 0.4, "formation_energy_eV_per_atom": -0.155, "structure_is_from": "Alexandria"}], "energy_above_that_mixture_meV_per_atom": 37}, "structure": {"cell": {"a": 7.191, "b": 4.385, "c": 9.348, "beta": 110.64}, "sites": [["Fe", "2e", 0.0451, 0.25, 0.4111], ["Pd", "2e", 0.1494, 0.25, 0.7058], ["Pd", "2e", 0.3443, 0.25, 0.329], ["Pd", "2e", 0.5341, 0.25, 0.9199], ["Pd", "2e", 0.7488, 0.25, 0.5063], ["Pd", "2e", 0.845, 0.25, 0.8209], ["Pd", "2e", 0.9245, 0.25, 0.1246], ["Cu", "2e", 0.2356, 0.25, 0.0251], ["Cu", "2e", 0.455, 0.25, 0.6251], ["Cu", "2e", 0.6238, 0.25, 0.2149]], "relaxed_in": "r²SCAN", "before_relaxation": {"source": "a calculated one from the Alexandria database", "space_group": "P2_1/m", "cell": {"a": 7.24, "b": 4.444, "c": 9.535, "beta": 111.51}, "sites": [["Fe", "2e", 0.0433, 0.25, 0.4154], ["Pd", "2e", 0.1457, 0.25, 0.7089], ["Pd", "2e", 0.3416, 0.25, 0.3317], ["Pd", "2e", 0.5321, 0.25, 0.9228], ["Pd", "2e", 0.747, 0.25, 0.5103], ["Pd", "2e", 0.8421, 0.25, 0.8245], ["Pd", "2e", 0.9246, 0.25, 0.1285], ["Cu", "2e", 0.2334, 0.25, 0.0275], ["Cu", "2e", 0.4514, 0.25, 0.628], ["Cu", "2e", 0.6237, 0.25, 0.2191]]}}, "run_times": {"relaxation_and_ground_state": ["The learned potential PET-OMat, first guess at the structure, which DFT may not use (20 atoms): 12 s on 4 vCPUs (AMD EPYC).", "r²SCAN single point (20 atoms, 36 k-points, spin-polarised): 86 s on 4 vCPUs (Intel Xeon).", "r²SCAN single point, 19 runs: from 23 s (20 atoms, 192 k-points, spin-polarised, light settings) to 3.7 min (80 atoms, 42 k-points, spin-polarised, light settings) on 16 vCPUs, summing to 25 min.", "r²SCAN relaxation, 4 runs (spin-polarised): from 1.8 min (20 atoms, 140 k-points, 7 steps) to 3.6 min (20 atoms, 336 k-points, 5 steps) on 16 vCPUs (Intel Xeon), summing to 11 min.", "r²SCAN single point with band energies (40 atoms, 168 k-points, bands at 137 k-points, spin-polarised): 7.8 min on 16 vCPUs (Intel Xeon).", "Together these used 12 vCPU-hours."]}}